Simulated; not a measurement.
{"formula": "TaNiIr", "space_group": "Cmcm", "property": "plasma frequency and Fermi velocity", "method": {"name": "r²SCAN", "program": "The DFT code and BoltzTraP2 26.3.1", "known_error": "In our tests on 28 metals, its plasma frequencies missed the measured ones by 13% in the median and were mostly too high, most of all in the magnets Fe and FeSn, at 1.7 and 2.6 times the measured."}, "notes": ["BoltzTraP2 interpolated the bands from 7040 irreducible k-points. The sums over the Fermi surface are at 300 K, without spin–orbit coupling. The plasma frequency is Drude's, unscreened. All electrons are taken to have one mean free path λ, which isn't calculated. Correlations that make electrons heavier are left out."], "values": {"plasma_frequency_eV": 4.16, "rms_fermi_velocity_1e5_m_per_s": 4.28, "resistivity_times_mean_free_path_1e-16_ohm_m2": 13.1, "lowest_plasma_frequency_eV": 2.76, "highest_plasma_frequency_eV": 5.0, "resistivity_times_mean_free_path_along_best_axis_1e-16_ohm_m2": 9.15, "resistivity_times_mean_free_path_along_worst_axis_1e-16_ohm_m2": 26.6}, "structure": {"cell": {"a": 4.196, "b": 8.645, "c": 4.864}, "sites": [["Ta", "4c", 0, 0.2817, 0.25], ["Ni", "4a", 0, 0, 0], ["Ir", "4c", 0, 0.5992, 0.25]], "relaxed_in": "r²SCAN", "starting_structure": "a calculated one from the Alexandria database"}, "ground_state": {"method": "r²SCAN", "program": "dft", "energy_above_hull_meV_per_atom": 40, "magnetic_order": "none"}, "notes_on_the_results": {"notes": ["The plasma frequency is 5.00 eV along c, 4.40 along a and 2.76 along b, with a root mean square of 4.16. On their own k-mesh, these sums have 0.53 states per eV and atom at the Fermi level.", "The resistivity times λ is 9.15 × 10⁻¹⁶ Ω m² along c, 12.1 along a and 26.6 along b, with a harmonic mean of 13.1."]}, "run_times": {"this_property": ["r²SCAN single point with band energies, 5 runs (6 atoms, 480 k-points): from 20 s (bands at 156 k-points) to 34 s (bands at 320 k-points) on 4 vCPUs (Intel Xeon), summing to 2.5 min.", "r²SCAN single point with band energies, 9 runs (6 atoms, 480 k-points): from 8 s (bands at 1,309 k-points) to 30 s (bands at 1,408 k-points) on 16 vCPUs, summing to 2.5 min.", "BoltzTraP2, band interpolation and Boltzmann transport, 4 runs (6 atoms, 6 bands): from 5 s (372 irreducible k-points) to 41 s (2,618 irreducible k-points) on 4 vCPUs (AMD EPYC), summing to 64 s.", "BoltzTraP2, band interpolation and Boltzmann transport (6 atoms, 6 bands, 7,040 irreducible k-points): 3.4 min on 32 vCPUs (AMD EPYC).", "Together these used 2.7 vCPU-hours."]}}